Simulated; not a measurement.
{"formula": "SrSnTeO6", "space_group": "P-31c", "property": "Mössbauer parameters", "of": {"nucleus": "119Sn"}, "method": {"name": "r²SCAN", "program": "dft", "known_error": "In our tests its isomer shifts missed 27 measured ones by 0.12 mm/s on average, and its splittings were typically a quarter off, and too large for tin(II)."}, "notes": ["The parameters are for atoms at rest. Velocities are for the γ ray of 23.87 keV. The splitting has the sign of eQVzz, for the excited level's tabulated quadrupole moment Q of −132 mb (Stone, IAEA, INDC(NDS)-0833, 2021).", "The isomer shift is against CaSnO₃ or SnO₂, from the density at the nucleus by a straight line that is fitted to the measured shifts of 27 sites. How well it ranks similar crystals hasn't been tested.", "Spin–orbit coupling is left out, which can move the gradients at and beside Sn and Te. In our tests it moved some heavy elements' by next to nothing, and Bi's in Bi₂Se₃ by over half.", "The remaining notes are on the crystal's structure and ground state.", "The gap in r²SCAN is typically 20 to 30% too narrow, by our tests."], "values": {"sites": {"Sn": {"isomer_shift_mm_per_s": 0.14, "quadrupole_splitting_mm_per_s": -0.49, "Vzz_1e21_V_per_m2": 5.89, "asymmetry": 0, "Vzz_axis": "along c"}}}, "structure": {"cell": {"a": 5.321, "c": 10.72}, "sites": [["Sr", "2b", 0, 0, 0], ["Sn", "2c", "1/3", "2/3", 0.25], ["Te", "2d", "2/3", "1/3", 0.25], ["O", "12i", 0.0188, 0.3851, 0.6473]], "relaxed_in": "r²SCAN", "starting_structure": "a calculated one from the Alexandria database"}, "ground_state": {"method": "r²SCAN", "program": "dft", "energy_above_hull_meV_per_atom": 0, "magnetic_order": "none"}, "notes_on_the_results": {"notes": ["By Löwdin's projections, Sn's valence shell holds 0.81 s and 1.45 p electrons, of which the p orbital along the axis of Vzz holds 0.46 electrons, and the two across it 0.49 each on average. These counts move charge from anions to cations, so they compare only between sites with like neighbours, and to about 0.03 electron. In our tests an imbalance of under 0.2 electron followed the gradient poorly. In a few test crystals an s electron was worth about +3.6 mm/s of shift, and a p electron −0.4."]}, "run_times": {"this_property": ["r²SCAN single point with electric field gradients (18 atoms, 196 k-points): 12 s on 4 vCPUs (AMD EPYC).", "r²SCAN single point (18 atoms, 196 k-points): 20 s on 4 vCPUs (AMD EPYC).", "Together these used 2.1 vCPU-minutes."]}}